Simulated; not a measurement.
{"fragment": "CH3C", "formula": "C2H3", "face": "TiSi(210)", "about": "Part of a network of reactions for the thermal atomic layer deposition of TiSi on itself. The slab was cut from the crystal at rev-vdW-DF2's lattice (a = 6.520, b = 3.632, c = 4.994 Å), and is 8.2 Å thick, with its lowest 56% of atoms held and Si outermost. In rev-vdW-DF2 it had the lowest surface energy of 38 endings of 9 low-index faces that aren't polar, each in its smallest cell, at chemical potentials midway between those of the film's equilibria with its two neighbouring solids. In rev-vdW-DF2's tests of this slab with Cl, CO and an adatom, a finer k-mesh than the energies' moved an energy of adsorption by up to 0.005 eV (0.3%), a wider cell (where the site was the same) by 0.006 eV (0.4%), and more held layers by 0.03 eV (1.6%), where the percentages are of those energies' mean size.", "method": "Plane-wave PAW DFT. rev-vdW-DF2 made the structures and vibrations, from starts that learned potentials proposed, and r²SCAN+rVV10, optB88-vdW and RPBE are single points on those structures. optB88-vdW is close kin to rev-vdW-DF2, so their agreement shows little, and RPBE has no dispersion, so it binds large fragments too weakly. A star marks what is adsorbed. Each fragment is alone in its cell on a clean face, where a film that grows is crowded and rough. Energies are electronic, with no zero-point energy unless they say so. The slab is Ti32Si32, with its lowest 36 atoms held, in a cell of 0.97 nm² by 25 Å, with a dipole correction. Its k-mesh is 2×2 shifted for structures and 3×3 shifted for energies, which are extrapolated from a Gaussian smearing of 0.2 eV. Each energy had a search for lower electronic states. rev-vdW-DF2's also tested for a magnet, and the other methods have spin only where it found one. Free molecules and solids were relaxed in rev-vdW-DF2 too, in cells and meshes of their own, and each method has one cutoff for them and the slab. Atoms count as bonded within 1.22 times the sum of their covalent radii plus 0.1 Å, and hollows of different stacking aren't told apart. Wavenumbers are with the slab held still, so by the reduced mass the stretch of a bond to one of its atoms is too low, by up to about half where that atom is much the lighter.", "search": "The learned potential PET-MAD relaxed 40 starts, which were made by docking it at random sites. It then tried 16 changes to the lowest. Another learned potential relaxed 96 more starts. DFT relaxed 4 of the proposed structures.", "known_errors": ["Against 9 binding energies of H, O and small molecules on Ru, Rh and Ir, derived from measurements, the mean absolute error was 0.33 eV (29% of the mean size) in rev-vdW-DF2, 0.49 (43%) in r²SCAN+rVV10, 0.33 (29%) in optB88-vdW and 0.29 (25%) in RPBE. In rev-vdW-DF2, all of them were too strong. RPBE's error is mostly that of NH₃ and two alkanes, which it binds too weakly or not at all. In rev-vdW-DF2, 7 differences between them of over 0.2 eV (0.61 on average) were 25% off, and 100% had the right sign. So rev-vdW-DF2 missed our pass mark (0.2 eV and 25%, with differences under 50% off and 85% right in sign). Trends between faces are barely tested. No measured case had a halogen, a precursor or a large ligand, or was on Mo or a compound.", "A random 75 early fragments were searched again, about three times as hard and from another seed. In rev-vdW-DF2 that found a state over 0.1 eV lower (3% of a mean formation energy) in 6 of them, by at most 0.8 eV. The larger ones among them had had about 50 to 65 starts on PET-MAD, where later ones have 112."], "formation_energy_eV": {"reaction": "2 CH4(g) → CH3C* + 2.5 H2(g)", "rev-vdW-DF2": 1.65, "r²SCAN+rVV10": 1.85, "optB88-vdW": 1.66, "RPBE": 2.46, "range": "0.81 eV, 43% of their mean size (0.20 eV without RPBE)", "signs": "agree"}, "in_rev-vdW-DF2": {"bonded": "C to 1 Si and 2 Ti; C to 1 Ti; H to 1 Ti", "bonds_to_the_slab_Å": {"C1–Si(s)": [1.91], "C1–Ti(s)": [2.04, 2.09], "C2–Ti(s)": [2.48], "H5–Ti(s)": [2.08]}, "own_bonds_Å": {"C1–C2": 1.49, "C2–H3": 1.1, "C2–H4": 1.1, "C2–H5": 1.16}, "bader_charge_e": -1.35, "bader_charges_e": {"C1": -1.34, "C2": -0.02, "H3": 0.04, "H4": 0.04, "H5": -0.06}, "work_function_eV": {"clean": 4.59, "with_it": 4.3}, "d_band_centre_of_the_bonded_atoms_when_clean_eV": 1.05, "largest_move_of_a_slab_atom_Å": 0.13, "wavenumbers_cm-1": "170 204 280 384 403 438 974 996 1091 1332 1386 1478 2390 2940 2995", "poses_and_their_eV_above_it_on_the_structures_mesh": [["C to 1 Si and 2 Ti; C to 1 Ti; H to 1 Ti", 0.0], ["C to 1 Si and 2 Ti", 0.1], ["C to 1 Si and 2 Ti; C to 1 Ti; H to 1 Ti", 0.11], ["C to 1 Si and 2 Ti", 0.22]], "structure_Å": "C1 0.00 0.00 0.74; C2 -0.88 -0.14 1.93; H3 -0.89 -1.17 2.33; H4 -0.65 0.57 2.74; H5 -2.00 0.07 1.71; Ti(s) 1.08 -0.91 -0.74; Ti(s) -1.75 0.33 -0.34; Si(s) 0.45 1.71 0.02"}, "run_times": ["a search for a fragment's poses with the learned potential PET-MAD (69 atoms): 136 s on 16 vCPUs (AMD EPYC).", "relaxations with a learned potential, and not DFT (69 atoms): 9 s on one shared H100.", "rev-vdW-DF2 relaxation of a slab, 5 runs (64 to 69 atoms): 38 to 265 s each on 16 vCPUs (AMD EPYC, Intel Xeon).", "rev-vdW-DF2 single point on a slab, with a search for lower electronic states, 4 runs (64 to 69 atoms): 60 to 673 s each on 16 vCPUs (AMD EPYC, Intel Xeon).", "r²SCAN+rVV10 single point on a slab, with a search for lower electronic states, 2 runs (64 to 69 atoms): 83 to 346 s each on 16 vCPUs (AMD EPYC, Intel Xeon).", "optB88-vdW single point on a slab, with a search for lower electronic states, 2 runs (64 to 69 atoms): 66 to 72 s each on 16 vCPUs (AMD EPYC, Intel Xeon).", "RPBE single point on a slab, with a search for lower electronic states, 2 runs (64 to 69 atoms): 24 to 32 s each on 16 vCPUs (AMD EPYC, Intel Xeon).", "rev-vdW-DF2 force constants of an adsorbate by finite differences in the DFT code (69 atoms): 543 s on 16 vCPUs (Intel Xeon)."]}